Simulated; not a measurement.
{"property": "adsorption energy", "adsorbate": "OH", "adsorbate_name": "hydroxyl radical", "adsorbate_formula": "HO", "surface": "bare bixbyite Y₂O₃(111)", "series": ["Adsorption of OHx on bare bixbyite Y₂O₃(111), changing the number of H", "Adsorption of OH on bare oxides, changing the oxide", "Adsorption of OH on bixbyite Y₂O₃(111), changing how the surface is ended"], "definition": "The energy of the slab with one adsorbate, less those of the relaxed clean slab and the free adsorbate, so that a negative one means binding. It has no zero-point, thermal or spin–orbit term.", "method": "Plane-wave PAW DFT, with a dipole correction and Gaussian smearing of 0.01 eV, extrapolated to none. r²SCAN+rVV10 relaxed the slabs at a cutoff of 570 eV with the Γ point. rev-vdW-DF2, RPBE-D3, HSE06-D3 and ωB97M-V are self-consistent single points on those structures, at 510 eV (570 for ωB97M-V). D3 is the dftd3 library's, with zero damping for RPBE and Becke–Johnson damping for HSE06. The free adsorbate is in a box, at Γ. The DFT code's cutoffs are the middle of a smooth edge, and its single points have its search for lower electronic states. Its runs with the adsorbate are spin-polarised, with the total moment held.", "slab": "The slab was cut from the bulk crystal, with 3 trilayers, of which the lowest is held. Its back is bare and relaxed. Its cell has 72 O and 48 Y, and one adsorbate on one side, which is 0.52 per nm².", "search": "The learned potential PET-MAD with D3 proposed poses from 80 starts and 24 further moves. DFT took a few steps in 10 trials, and went on to relax 2. The search was for the whole molecule, and didn't look for its reactions, whose products may lie much lower. Starts were put in contact, so a barrier may lie between the gas and a structure here.", "known_errors": "Against 25 measured energies of small molecules on bare MgO, TiO₂ and ZnO, r²SCAN+rVV10 passed our check. It missed them by 0.12 eV on average (20% of their mean), always binding too strongly, and changes between like cases by 0.08 eV (23%). The other methods' errors in the energies were 9% in rev-vdW-DF2, 17% in RPBE-D3, 24% in HSE06-D3 and 19% in ωB97M-V. None of those adsorbates was a radical or a reactive fragment, so this case counts as unchecked. In 76 adsorptions of molecules on silicon and, less often, its oxide and nitride, mostly weak ones, the mean differences from our values corrected to CCSD(T) were 8% (0.05 eV) for r²SCAN+rVV10, 10% for rev-vdW-DF2, 12% for ωB97M-V, 15% for RPBE-D3 and 17% for HSE06-D3. In 70 random cases, two searches that were at least as thorough as this one differed by over 0.05 eV in five (by up to 1.2 eV, or about 50%), and in a sixth only one of them found a minimum with the molecule whole. So a lower structure is missed in a few per cent or more. In 25 cases, 1.3 to 2 times the area moved the energy by 0.02 eV on average (1%), and 0.19 at most. In 27 cases on nine crystalline faces, a slab half as thick again moved it by 0.01 eV on average (1%) and 0.08 at most, but on rutile TiO₂(110) the thickness moved it by up to 0.3 eV (12%).", "adsorption_energy_eV": {"r²SCAN+rVV10": -2.5, "rev-vdW-DF2": -2.6, "RPBE-D3": -2.31, "HSE06-D3": -2.22, "ωB97M-V": -2.39}, "agreement": "The 5 functionals agree on the sign. They span 0.38 eV, or 15% of r²SCAN+rVV10's value.", "in_r²SCAN+rVV10": {"geometry": {"about": "A bond here is a distance within 0.4 Å of the sum of two covalent radii, or 0.3 Å with H.", "binding": "Its O is bonded to 3 Y of the surface.", "bonds_to_the_surface": {"adsorbate O to surface Y (which had bonds to 5 O)": {"ang": [2.42, 2.5, 2.72], "bond_index_ICOBI": [0.35, 0.32, 0.22]}}, "height_of_its_lowest_O_over_the_outermost_O_ang": 0.34, "its_most_changed_bonds_free_and_adsorbed_ang": {"O–H": [[0.973, 0.961]]}, "largest_move_in_the_slab_but_for_H_ang": {"Y": 0.31}, "shortest_distance_to_its_periodic_images_ang": 14.88}, "parts_of_the_energy_eV": {"straining_the_slab": 1.94, "straining_the_adsorbate": 0.01, "joining_the_two_in_those_shapes": -4.45}, "rVV10's_term_within_the_whole_eV": -0.11, "bader_charges_e": {"net_on_the_adsorbate's_atoms": -0.81, "at_its_closest_bonds_before_and_after": {"adsorbate O": [-0.56, -1.35], "surface Y (which had bonds to 5 O)": [2.18, 2.24]}}, "dipole_of_the_free_adsorbate_debye": 1.64, "shift_of_the_vacuum_level_on_adsorption_eV": -0.13, "moments_muB": {"free_adsorbate": 1.0, "clean_slab": 0.0, "slab_with_the_adsorbate": 1.0, "of_which_on_the_adsorbate_by_hirshfeld": 0.0, "largest_on_an_atom_of_the_slab": {"O": 0.68}}, "vibrations": {"about": "Harmonic and unscaled. The slab is fixed but for atoms bonded to the adsorbate (unless 6.5 or more times as heavy as their partner), so some modes are partly the slab's. The zero-point change is with all of it fixed. The adsorbed list has only modes with over 12% of their kinetic energy on the adsorbate. Modes against the surface are rough, and those under 100 cm⁻¹ aren't listed.", "free_per_cm": [3716], "adsorbed_per_cm": [3827, 574, 544, 325, 268, 236, 205, 161, 125], "change_of_zero_point_energy_on_adsorption_eV": 0.12}, "structure": {"about": "In Å, from the slab's nearest atom, with z along the outward normal.", "cell_ang": [[14.966, 0.0, 0.0], [-7.483, 12.961, 0.0], [0.0, 0.0, 25.0]], "adsorbate": ["O -1.82 -1.18 1.08", "H -1.86 -1.29 2.04"], "nearest_atoms_of_the_slab": ["Y 0.00 0.00 0.00", "Y -3.74 -0.20 -0.18", "Y -1.62 -3.44 -0.41", "O -1.80 0.67 -1.02", "O -3.57 -2.46 -0.78", "O -0.08 -1.97 -1.09", "O 1.88 -1.17 0.77", "O 0.03 2.17 0.47", "O -3.97 2.02 0.30", "O 0.22 -4.49 0.27"]}}, "orbital_levels_from_the_vacuum_eV": {"about": "A thin slab's edges differ from a thick crystal's, and may be those of either face. An empty level within 1.2 eV of the vacuum is left out.", "r²SCAN+rVV10": {"clean_slab_over_the_whole_zone": {"highest_filled": -5.7, "lowest_empty": -2.19}, "free_adsorbate": {"highest_filled": -7.69, "lowest_empty": -5.34}, "with_the_adsorbate_on_the_mesh": {"highest_filled": -5.56, "lowest_empty": -5.26, "shares_of_those_on_the_adsorbate": [0.0, 0.0]}}, "HSE06": {"clean_slab_over_the_whole_zone": {"highest_filled": -6.37, "lowest_empty": -1.99}, "free_adsorbate": {"highest_filled": -8.82, "lowest_empty": -4.72}, "with_the_adsorbate_on_the_mesh": {"highest_filled": -6.17, "lowest_empty": -4.79, "shares_of_those_on_the_adsorbate": [0.0, 0.0]}}}, "runs_below": "They are those on the slab with its adsorbate, and any that ran out of memory. The references' had like inputs, and are left out with their warnings. The first steps were stopped after six on purpose, which the DFT code can call a failure.", "run_times": ["search for poses with the learned potential PET-MAD-S 1.6.0 and D3 (122 atoms): 896 s on 16 vCPUs (AMD EPYC).", "r²SCAN+rVV10 first steps from several poses in the DFT code, 3 runs (122 atoms): 721 to 1,239 s each on 8 vCPUs (AMD EPYC).", "r²SCAN+rVV10 relaxation, 2 runs (122 atoms): 429 to 789 s each on 8 vCPUs (AMD EPYC).", "run in the DFT code that needed more memory: 206 s on 8 vCPUs (AMD EPYC).", "r²SCAN+rVV10 forces at displaced structures, for vibrations, in the DFT code (122 atoms): 1,669 s on 16 vCPUs (AMD EPYC).", "r²SCAN+rVV10 single point (122 atoms): 622 s on 8 vCPUs (AMD EPYC).", "rev-vdW-DF2 and RPBE single points (122 atoms): 316 s on 8 vCPUs (Intel Xeon).", "HSE06 single point (122 atoms): 30 s on one H200.", "ωB97M-V single point (122 atoms): 265 s on one H200."]}